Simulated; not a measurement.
{"formula": "Cs3NaGe4", "space_group": "Cmcm", "property": "electric field gradients and quadrupole couplings", "method": {"name": "r²SCAN", "program": "dft", "known_error": "In our tests on 74 crystals, 83 quadrupole couplings of various elements lay typically 10% from the measured ones, and within 25% four times in five, though small ones can be far off."}, "notes": ["The gradients are for atoms at rest. Vzz is the tensor's principal value of largest size. A coupling is the size of eQVzz/h, for the isotope's tabulated quadrupole moment Q (Stone, IAEA, INDC(NDS)-0833, 2021). A site's number counts its element's sites in the structure's order.", "The remaining notes are on the crystal's structure and ground state.", "The gap in r²SCAN is typically 20 to 30% too narrow, by our tests."], "caution": "Some of these results are doubtful; see the notes after them.", "structure": {"cell": {"a": 6.945, "b": 16.173, "c": 10.295}, "sites": [["Cs", "4c", 0, 0.2381, 0.25], ["Cs", "8f", 0, 0.3871, 0.554], ["Na", "4a", 0, 0, 0], ["Ge", "8f", 0, 0.166, 0.6274], ["Ge", "8g", 0.191, 0.9461, 0.25]], "relaxed_in": "r²SCAN", "starting_structure": "a guess, made by putting other elements into another crystal's structure, and relaxing or resizing it with learned potentials"}, "values": {"sites": {"Cs1": {"Vzz_1e21_V_per_m2": -2.2, "asymmetry": 0.94, "isotope": "133Cs", "quadrupole_coupling_size_MHz": 0.182, "highest_NQR_line_MHz": 0.035}, "Cs2": {"Vzz_1e21_V_per_m2": -2.55, "asymmetry": 0.95, "isotope": "133Cs", "quadrupole_coupling_size_MHz": 0.211, "highest_NQR_line_MHz": 0.041}, "Na": {"Vzz_1e21_V_per_m2": -2.05, "asymmetry": 0.09, "Vzz_axis": "at 31° to its shortest bond (to Ge)", "isotope": "23Na", "quadrupole_coupling_size_MHz": 5.15, "highest_NQR_line_MHz": 2.58}, "Ge1": {"Vzz_1e21_V_per_m2": -1.53, "asymmetry": 0.91, "isotope": "73Ge", "quadrupole_coupling_size_MHz": 7.26, "highest_NQR_line_MHz": 1.12}, "Ge2": {"Vzz_1e21_V_per_m2": -3.01, "asymmetry": 0.93, "isotope": "73Ge", "quadrupole_coupling_size_MHz": 14.2, "highest_NQR_line_MHz": 2.2}}}, "ground_state": {"method": "r²SCAN", "program": "dft", "energy_above_hull_meV_per_atom": 0, "magnetic_order": "none"}, "notes_on_the_results": {"notes": ["Among the atoms of Na, Vzz lies along 2 different directions.", "Where the asymmetry is near 1, Vzz's sign and axis say little."]}, "run_times": {"this_property": ["r²SCAN single point with electric field gradients (16 atoms, 72 k-points): 13 s on 4 vCPUs (AMD EPYC)."]}}